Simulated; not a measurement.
{"formula": "Ba3MnSn2O9", "space_group": "P-3m1", "property": "altermagnetism and spin splitting", "method": {"name": "r²SCAN+U (U = 1.7 eV on Mn)", "program": "dft", "known_error": "Its classing of a given order agreed with a second analysis for all 137 antiferromagnets in our tests, so it is as sure as the calculated order and structure."}, "notes": ["These values belong to the calculated collinear order, which may well not be the real one, and another order would have others.", "The values leave out spin–orbit coupling.", "The remaining notes are on the crystal's structure and ground state.", "In our tests on oxides, the gap in r²SCAN with a U missed measured ones by 0.5 eV on average, and was about as often too wide as too narrow.", "r²SCAN+U can choose the wrong magnetic order, or give one to a crystal that really has none."], "values": {"is_altermagnet": false, "largest_spin_moment_within_a_sphere_μB": 2.69}, "structure": {"cell": {"a": 5.736, "c": 7.024}, "sites": [["Ba", "1a", 0, 0, 0], ["Ba", "2d", "1/3", "2/3", 0.337], ["Mn", "1b", 0, 0, 0.5], ["Sn", "2d", "1/3", "2/3", 0.8272], ["O", "3e", 0.5, 0, 0], ["O", "6i", 0.1606, 0.8394, 0.6597]], "relaxed_in": "r²SCAN+U (U = 1.7 eV on Mn)", "starting_structure": "a calculated one from the Alexandria database"}, "ground_state": {"method": "r²SCAN+U", "program": "dft", "energy_above_hull_meV_per_atom": 49, "magnetic_order": "antiferromagnetic"}, "notes_on_the_results": {"notes": ["In the calculated order, spins are opposed in 2/3 of the Mn–Mn pairs at 5.74 Å and in none at 7.02 Å. The real crystal's pattern can be another.", "It isn't an altermagnet, since a translation takes one spin's atoms to the other's, which makes the two spins' bands the same at every k-point. None of the orders that were searched is one."]}}